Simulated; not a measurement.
{"formula": "BaUCuAs3", "space_group": "Cmcm", "property": "orbital make-up of the electronic states", "method": {"name": "r²SCAN+rVV10, with Löwdin's projections of the states", "program": "our DFT code", "known_error": "In our tests on 61 crystals, our DFT code and VASP agreed within 0.05 eV on a centre and 1 point on a share nine times in ten, but another choice of orbitals often changes a share by 10 to 60% of itself, and typically moves a centre by 0.1 eV, or by 0.3 for an early metal's d and 0.7 for a metal's p."}, "notes": ["Our DFT code projects the states on free atoms' orbitals, made orthogonal by Löwdin's method, and our own script averages over energy, so counts and shares are approximate.", "A shell's centre is the mean energy of the middle 80% of its filled states, over all its element's atoms, and its marks are the means around their 10% and 90% points. Its count includes its share of the bonds, so a formally empty shell has one too.", "Energies are from the valence-band top, and states are counted down to −12 eV, or −17 for Ba 5p, U 6d, As 4s and As 4p. A shell may have gaps between its marks, so its centre is a mean and needn't be a level. Weight in a distant band can pull a mark far out, and the centre too.", "In reality the 5f states of U are much changed by spin–orbit coupling and by correlation, which are left out, so their figures are only a rough guide.", "The shares of the highest filled and the lowest empty state are means over any states that are degenerate with them. Those within 0.3 eV can differ, since a flatter band nearby can outweigh that state.", "The rest of the states lies in shells that aren't named, such as most elements' outer s, or in no orbital, as between the atoms. Most metals' empty p shells aren't projected on, so their neighbours' counts and shares take in part of that weight.", "The empty d shell of Ba is projected on for the shares, and not for the counts.", "The d shells of Ba and U are wide enough to take in part of the neighbours' states, so their weight in the filled states can be too high.", "These states are calculated without spin–orbit coupling, which would split Ba 5p.", "The remaining notes are on the crystal's structure and ground state.", "A partly filled 5f shell has several states in r²SCAN, and a calculation can end in one that is up to 0.1 eV per atom above the lowest, with another gap and another ranking of the magnetic orders. In our tests, r²SCAN's volumes for metals with moments on uranium ran from 4% too small to 7% too large.", "r²SCAN+rVV10 can choose the wrong magnetic order, or give one to a crystal that really has none."], "caution": "The crystal's structure or ground state is in some doubt; see the notes after the results.", "structure": {"cell": {"a": 4.163, "b": 13.798, "c": 10.399}, "sites": [["Ba", "4c", 0, 0.2559, 0.25], ["U", "4a", 0, 0, 0], ["Cu", "4c", 0, 0.5332, 0.25], ["As", "4c", 0, 0.9385, 0.25], ["As", "8f", 0, 0.3732, 0.5535]], "relaxed_in": "r²SCAN+rVV10", "starting_structure": "a calculated one from the Alexandria database"}, "values": {"filled_shells": {"Ba 5p": {"electrons_per_atom": 6.0, "centre_eV": -13.31, "lower_mark_eV": -13.6, "upper_mark_eV": -12.4}, "U 6d": {"electrons_per_atom": 3.1, "centre_eV": null, "lower_mark_eV": null, "upper_mark_eV": -1.2}, "U 5f": {"electrons_per_atom": 2.8, "centre_eV": -0.99, "lower_mark_eV": -2.4, "upper_mark_eV": -0.5}, "Cu 3d": {"electrons_per_atom": 9.7, "centre_eV": -2.93, "lower_mark_eV": -3.7, "upper_mark_eV": -1.5}, "As 4s": {"electrons_per_atom": 1.6, "centre_eV": -10.17, "lower_mark_eV": -11.1, "upper_mark_eV": -7.6}, "As 4p": {"electrons_per_atom": 3.8, "centre_eV": -2.2, "lower_mark_eV": -4.1, "upper_mark_eV": -0.7}}, "shares_within_0.3_eV_of_the_valence_band_top_percent": {"As 4p": 44, "U 5f": 26, "Ba 5d": 13, "Cu 3d": 9, "U 6d": 4, "the rest": 3}, "shares_within_0.3_eV_of_the_conduction_band_bottom_percent": {"U 5f": 83, "As 4p": 9, "Ba 5d": 3, "Cu 3d": 2, "U 6d": 1, "the rest": 1}, "shares_of_the_highest_filled_state_percent": {"As 4p": 56, "Ba 5d": 22, "U 6d": 9, "Cu 3d": 9, "the rest": 4}, "shares_of_the_lowest_empty_state_percent": {"U 5f": 92, "As 4p": 5, "Ba 5d": 1, "the rest": 1}}, "ground_state": {"method": "r²SCAN+rVV10", "program": "our DFT code", "energy_above_hull_meV_per_atom": 40, "magnetic_order": "antiferromagnetic"}, "notes_on_the_results": {"notes": ["Part of U 6d lies far down, among the s bands, which pull its lower mark down to −10.4 eV, and can pull its centre too, which comes out at −3.76 eV, so neither is given as a value.", "The highest energy at which Ba 5p holds most of the states is −13.02 eV, and the next band begins 1.30 eV above that.", "The remaining notes are on the crystal's structure and ground state.", "The ground state's moments on uranium are the spins alone, without the orbital moments that spin–orbit coupling brings. The real moments on uranium, and their order, may be quite different, and in many such metals they vanish.", "Only some starts reach its moments, and DFT often gives such a metal moments that the real one lacks, so this one's may not be real.", "In r²SCAN+rVV10, a gap as narrow as this crystal's is often half the real one, or less.", "Spin–orbit coupling takes the ground state's largest spin moment from 0.70 to 0.31 μB."]}, "run_times": {"this_property": ["Our DFT code, r²SCAN+rVV10 single point with density of states, 2 runs (24 atoms, 100 k-points, 336-point k-mesh for the density of states, spin-polarised): 11 to 12 min each on 16 vCPUs (Intel Xeon).", "Of these, the runs added for the analysis of the shells (methods run: r²SCAN+rVV10) used 2.9 vCPU-hours.", "Of these, the runs added for the analysis of the band edges (methods run: r²SCAN+rVV10) used 3.2 vCPU-hours.", "A calculation may also rest on runs that weren't added for it."]}}